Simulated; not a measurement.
{"formula": "KAsOF4", "space_group": "P2_1/c", "property": "lattice thermal conductivity", "of": {"temperature_K": 600}, "method": {"name": "the phonons' Boltzmann equation with three-phonon, four-phonon and isotope scattering, and wave-like tunnelling between branches, on forces from r²SCAN", "program": "The DFT code, phono3py 4.13 and FourPhonon 1.3, with our own scripts for the force constants", "known_error": "In our tests near 300 K, some in PBEsol, crystals that were too anharmonic for this method or had imaginary modes came out at 0.3 to 4 times the measured value."}, "notes": ["Wavevectors q are in the reciprocal axes of the conventional cell.", "The remaining notes are on the crystal's structure and ground state.", "The gap of a halide in r²SCAN is typically 25 to 35% too narrow, by our tests."], "caution": "Some of these results are doubtful; see the notes after them.", "values": {"conductivity_W_per_m_K": null}, "structure": {"cell": {"a": 5.148, "b": 5.732, "c": 14.287, "beta": 109.79}, "sites": [["K", "4e", 0.1566, 0.1315, 0.1504], ["As", "4e", 0.4808, 0.1207, 0.418], ["O", "4e", 0.3111, 0.1112, 0.5088], ["F", "4e", 0.2455, 0.5789, 0.8367], ["F", "4e", 0.2845, 0.6585, 0.52], ["F", "4e", 0.2681, 0.157, 0.8481], ["F", "4e", 0.3426, 0.6116, 0.1684]], "relaxed_in": "r²SCAN", "starting_structure": "a measured one from the Crystallography Open Database"}, "ground_state": {"method": "r²SCAN", "program": "dft", "energy_above_hull_meV_per_atom": 0, "magnetic_order": "none"}, "notes_on_the_results": {"notes": ["The conductivity isn't settled, since at 600 K the calculated widths of its phonons are on average 20.5% of their frequencies, counting none as over 100%, and we trust this perturbation theory only up to 8%. Without four-phonon scattering, whose calculated rates are unsure once they are so high, the mean width would be 6.3%. The fitted force constants give no imaginary phonon.", "The solution itself came to 0.60 W/(m K), as a mean over directions. That and the figures below may be far off, and count as no values. In our tests, crystals that were too anharmonic mostly came out at 0.4 to 0.9 times their measured conductivities, but CuI at 4 times. The force constants were fitted to the forces in 70 randomly displaced supercells, with Born charges found by perturbation theory with r²SCAN.", "By direction, the solution came to 0.52 W/(m K) along a, 0.63 along b and 0.65 along c.", "The heat capacity is 2.72 MJ/(m³ K). In displacements as large as classical thermal motion's, the cubic forces are 21% of the harmonic ones. The strongest bonds set that figure, which says little of a loosely held atom. Over all the modes, most of which carry little heat, the phonons' widths are on average 20.5% of their frequencies, and would be 6.3% without four-phonon scattering. Four-phonon collisions make 50% of the scattering of those that carry the heat.", "Half of the heat is carried by phonons below 33 cm⁻¹, and nine tenths below 569, in a spectrum that reaches 764 and whose widest gap runs from 190 to 242. Half is carried by free paths of over 1.9 nm, in modes that hold 0.69% of the heat capacity. Half is carried by phonons that are faster than 1.6 km/s, and half by those that live longer than 1.1 ps. These medians follow whichever modes still carry the heat, so more scattering can raise them.", "By frequency, in steps of 100 cm⁻¹ from zero, the shares of the heat are 76, 4, 0, 7, 2, 2 and 6%, with 4% above 700. By branch, counted from the lowest at each wavevector, the first 6 carry 27, 20, 11, 4, 8 and 1%, and the other 78 together 30%.", "These are the 8 modes with the largest shares of the heat on this mesh of 189 wavevectors, each with its number of equivalent wavevectors, its frequency, speed and lifetime, and their joint share: branch 2 at q = (0, 0, 1/3), ×2, 16 cm⁻¹, 1.9 km/s, 5.8 ps, 3.7%; branch 5 at q = (0, 0, 1/3), ×2, 33 cm⁻¹, 3.5 km/s, 1.6 ps, 3.6%; branch 1 at q = (1/9, 1/7, 0), ×4, 17 cm⁻¹, 2.0 km/s, 2.2 ps, 2.5%; branch 5 at q = (0, 1/7, 1/3), ×4, 39 cm⁻¹, 2.5 km/s, 1.3 ps, 2.5%; branch 2 at q = (1/9, 1/7, 0), ×4, 22 cm⁻¹, 2.5 km/s, 1.2 ps, 2.4%; branch 1 at q = (0, 1/7, 0), ×2, 14 cm⁻¹, 1.7 km/s, 4.3 ps, 2.3%; branch 1 at q = (2/9, 1/7, −1/3), ×4, 23 cm⁻¹, 1.9 km/s, 2.8 ps, 2.3%; branch 3 at q = (1/9, 0, −1/3), ×2, 27 cm⁻¹, 3.0 km/s, 1.4 ps, 2.2%. The modes nearest Γ also stand for the longer waves that the mesh misses, so their shares, and those of the lowest frequencies, depend on the mesh. The four-phonon rates are sampled at random, so the lifetime and share of a mode that is scattered mostly that way can be far off.", "It would be 37% higher without four-phonon scattering, the same with one isotope of each element, and the same by relaxation times. Tunnelling between modes gives 80% of it, or 0.48 W/(m K), which is left out of the shares of the heat above. Our own correction for the longest sound waves, which phono3py's mesh samples poorly, gives 3% of the conductivity. In grains of 100 nm, whose walls scatter every phonon, it is 0.60 W/(m K), or 100% as much. That includes 0.48 W/(m K) of tunnelling, which was calculated again with the walls' scattering added to the modes' widths. Of the heat in those grains, tunnelling aside, half is carried below 33 cm⁻¹ and nine tenths below 584, and the lowest three branches carry 57%. With tunnelling, the conductivity within such a grain is 0.51 W/(m K) along a, 0.63 along b and 0.65 along c. Tunnelling isn't calculated again for the mean values without four-phonon scattering and with one isotope of each element, but is held at 0.48 W/(m K).", "By the fitted force constants, the lowest optical mode at Γ is 29 cm⁻¹, moving the atoms mostly along a, with 39% of its kinetic energy on As, 36% on F and 16% on K; and the lowest mode of the waves that double the cell, at q = (0, 0, 1/2), is 18 cm⁻¹, moving the atoms mostly along a, with 37% of its kinetic energy on F, 37% on As and 18% on K. Under 40 cm⁻¹ the fit can be off by tens of cm⁻¹, and can hide a weak instability. A mode can be low because its atoms are heavy, so these shares needn't show which atom is held most loosely.", "At 600 K its phonons are strongly damped. Heat then also shifts their frequencies, which is left out, and can change the value by a third or more.", "A separate calculation of its harmonic spectrum, by frozen waves, found no imaginary mode at its own wavevectors."]}, "run_times": {"this_property": ["Drawing of randomly displaced supercells: 3 s on 4 vCPUs (Intel Xeon).", "r²SCAN single point, 66 runs: from 8 s (140 atoms, 1 k-point) to 36 s (140 atoms, 6 k-points) on 16 vCPUs, summing to 17 min.", "r²SCAN single point, 8 runs (84 atoms, 2 k-points): 18 to 19 s each on 4 vCPUs, summing to 2.4 min.", "r²SCAN DFPT permittivity and Born charges with their ground state (28 atoms, 24 k-points, further k-points of its own for the field's response): 24 s on 16 vCPUs (AMD EPYC).", "phono3py and FourPhonon, phonon Boltzmann transport with three-phonon scattering and randomly sampled four-phonon processes, after a fit of force constants to given forces (28 atoms, 189 three-phonon q-points): 9.8 min on 16 vCPUs (AMD EPYC).", "Together these used 7.5 vCPU-hours."]}}